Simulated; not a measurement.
{"formula": "Sr2CuO2F2", "space_group": "I4/mmm", "property": "Bader charges", "method": {"name": "r²SCAN+U (U = 3 eV on Cu), with Bader's analysis of the density", "program": "our DFT code", "known_error": "In our tests on over 100 crystals, our DFT code's and VASP's mean charges of an element differed by 0.01 e in the median, and by about 0.3 e at most, in perchlorates, where our DFT code's match a calculation with all the electrons."}, "notes": ["A Bader charge is not an oxidation state: in a salt it's usually smaller, and in an alloy it also counts how the atoms share the space.", "Our own script averages the atoms' charges, and gives any maximum of the density on a bond between two like atoms of a non-metal or metalloid to those atoms.", "The remaining notes are on the crystal's structure and ground state.", "In our tests on ten oxides and oxychlorides of divalent Cu, the gap in r²SCAN with a U missed measured ones by 0.4 eV on average, and was from 1.0 too narrow to 0.4 too wide.", "r²SCAN+U can choose the wrong magnetic order, or give one to a crystal that really has none."], "caution": "The crystal's structure or ground state is in some doubt; see the notes after the results.", "structure": {"cell": {"a": 3.846, "c": 13.406}, "sites": [["Sr", "4e", 0, 0, 0.3735], ["Cu", "2a", 0, 0, 0], ["O", "4c", 0, 0.5, 0], ["F", "4e", 0, 0, 0.1892]], "relaxed_in": "r²SCAN+U (U = 3 eV on Cu)", "starting_structure": "a calculated one from the Open Quantum Materials Database"}, "values": {"mean_charges_e": {"Sr": 1.64, "Cu": 1.12, "O": -1.32, "F": -0.88}, "mean_basin_volumes_Å3": {"Sr": 16.7, "Cu": 9.2, "O": 12.0, "F": 16.3}}, "ground_state": {"method": "r²SCAN+U", "program": "our DFT code", "energy_above_hull_meV_per_atom": 47, "magnetic_order": "antiferromagnetic"}, "notes_on_the_results": {"notes": ["The remaining notes are on the crystal's structure and ground state.", "Another structure of this formula, one from the Materials Project in space group I4/mmm too but with its atoms arranged differently, lies 27 meV per atom below the crystal."]}, "run_times": {"this_property": ["Our DFT code, r²SCAN+U single point with Bader charges (14 atoms, 200 k-points, spin-polarised): 17 s on 16 vCPUs (AMD EPYC)."]}}